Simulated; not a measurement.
{"formula": "Al2Se3", "space_group": "Cc", "property": "spin–orbit splittings at the band edges", "method": {"name": "r²SCAN with spin–orbit coupling", "program": "dft", "known_error": "In our tests on 11 semiconductors with no atom heavier than tellurium, r²SCAN's split-off energies were typically 5% under the measured ones (in Carrier and Wei, arXiv:cond-mat/0403409), while its gaps are usually too narrow, and its spin splittings have had only one test against measurement (Sakano et al., arXiv:1205.3005)."}, "notes": ["The bands, and so the gap, were made self-consistent with spin–orbit coupling, with no atom moved.", "Coordinates of k are in the reciprocal axes of the conventional cell.", "The remaining notes are on the crystal's structure and ground state.", "The gap in r²SCAN is typically 20 to 30% too narrow, by our tests."], "structure": {"cell": {"a": 11.823, "b": 6.778, "c": 7.392, "beta": 121.09}, "sites": [["Al", "4a", 0, 0.0658, 0], ["Al", "4a", 0.1589, 0.4036, 0.4878], ["Se", "4a", 0.0291, 0.4141, 0.1034], ["Se", "4a", 0.2021, 0.0885, 0.6276], ["Se", "4a", 0.3628, 0.4111, 0.1151]], "relaxed_in": "r²SCAN", "starting_structure": "a measured one from the Crystallography Open Database"}, "values": {"r²SCAN_gap_without_the_coupling_eV": 2.52, "r²SCAN_gap_with_the_coupling_eV": 2.5, "valence_top_at": "near k = (0, 0.23, 0)", "conduction_bottom_at": "Γ", "valence_spin_splitting_meV": 4, "conduction_spin_splitting_meV": 0, "conduction_spin_splitting_coefficient_α_eV_Å": "under 0.05"}, "measured": ["The measured band gap is 3.1 eV, at about 300 K, taken here to be of the form with space group Cc (quoted by Woods-Robinson et al., arXiv:1910.08153, 2019).", "A measured gap includes the effects of vibrations and of spin–orbit coupling, which usually narrow it, and an optical one is lower again by the exciton's binding. Where the gap is indirect, a value that isn't said to be direct or indirect may be the lowest direct gap.", "Measured: band gap 3.1 eV.", "Measured: band gap 3.1 eV (α, monoclinic)."], "ground_state": {"method": "r²SCAN", "program": "dft", "energy_above_hull_meV_per_atom": 0, "magnetic_order": "none"}, "notes_on_the_results": {"notes": ["Without the coupling, neither edge is a threefold level that lies clear of the other bands, so no split-off energy is given.", "Spins at the valence edge: the band's two branches lie 4.2 meV apart. The edge is a valley away from the k-points at which time reversal makes them meet, so it has no Rashba coefficient.", "Spins at the conduction edge: the band's two branches lie within 1 meV of each other. Near Γ they have no splitting that is linear in k, or one with a coefficient under 0.05 eV Å."]}, "run_times": {"this_property": ["r²SCAN+SOC single point with band energies (10 atoms, 36 k-points, with a search for the band edges): 2.5 min on 16 vCPUs (AMD EPYC)."]}}